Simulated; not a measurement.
{"formula": "CsYZnSe3", "space_group": "Cmcm", "property": "relaxed structure and ground state", "method": {"name": "BEEF-vdW", "program": "VASP 6.6.1", "in_general": "The crystal is relaxed with density functional theory in VASP, a plane-wave PAW code, using BEEF-vdW, a nonlocal van der Waals functional that was trained on molecules, solids and surfaces, with spin. DFT starts from a learned potential's guess (PET-MAD or PET-OMat) where that lies near the starting structure, and from the starting structure too where the guess goes far. A few collinear magnetic orders are tried wherever a moment survives, and the relaxation keeps the starting symmetry unless such an order lowers it. All this is at 0 K, for perfectly ordered crystals, without zero-point energy, spin–orbit coupling or a Hubbard U. VASP gives the energies, forces and stresses, and our own optimiser moves the atoms and the cell, with the stress corrected for the finite cutoff."}, "structure": {"cell": {"a": 4.214, "b": 16.343, "c": 11.073}, "sites": [["Cs", "4c", 0, 0.2573, 0.25], ["Y", "4a", 0, 0, 0], ["Zn", "4c", 0, 0.5387, 0.25], ["Se", "4c", 0, 0.9452, 0.25], ["Se", "8f", 0, 0.3846, 0.5582]], "relaxed_in": "BEEF-vdW", "starting_structure": "a measured one from the Crystallography Open Database", "before_relaxation": {"space_group": "Cmcm", "cell": {"a": 4.141, "b": 15.814, "c": 10.928}, "sites": [["Cs", "4c", 0, 0.259, 0.25], ["Y", "4a", 0, 0, 0], ["Zn", "4c", 0, 0.5406, 0.25], ["Se", "4c", 0, 0.9456, 0.25], ["Se", "8f", 0, 0.3813, 0.5578]]}}, "values": {"volume_Å3_per_atom": 31.77, "density_g_per_cm3": 4.57, "formation_energy_eV_per_atom": -1.46, "band_gap_eV": 2.2, "least_direct_gap_eV": 2.2, "magnetic_order": "none"}, "measured": ["Measured at 153 K: a = 4.141 Å, b = 15.814 Å and c = 10.928 Å (Mitchell et al., Inorganic Chemistry, 2002; COD 4317677). The relaxed volume is 6.6% larger. In the measured cell, the relaxed fractional coordinates put every atom within 0.06 Å of its measured place."], "notes_on_the_results": {"notes": ["Relaxed CsYZnSe₃: space group Cmcm, 12 atoms in the primitive cell, 31.77 Å³ per atom, 4.57 g/cm³", "Neighbours: Cs has 8 Se (2 at 3.73, 4 at 3.78 and 2 at 4.00 Å). Y has 6 Se (4 at 2.90 and 2 at 2.91 Å) [YSe₆ octahedron, angles 87 to 93°]. Zn has 4 Se (2 at 2.47 and 2 at 2.60 Å) [ZnSe₄ tetrahedron, angles 107 to 119°]. Se1 has 2 Zn at 2.60 Å (108° apart), 2 Y at 2.91 Å and 2 Cs at 3.73 Å. Se2 has 1 Zn at 2.47 Å, 2 Y at 2.90 Å and 3 Cs (2 at 3.78 and 1 at 4.00 Å). The shortest Y–Zn distance is 3.54 Å.", "Formation energy: −1.460 eV per atom, from bcc Cs (space group Im-3m), hcp Y (space group P6_3/mmc), hcp Zn (space group P6_3/mmc) and trigonal Se (space group P3_121).", "Magnetism: no moments survive from a start with parallel spins.", "Band gap (BEEF-vdW): 2.20 eV, direct, at Γ."]}, "run_times": {"this_calculation": ["VASP, BEEF-vdW single point, 2 runs (12 atoms): 57 s (20 k-points, spin-polarised, light settings) and 3.6 min (81 k-points) on 16 vCPUs (AMD EPYC).", "The learned potential PET-OMat, finite-difference Hessian to precondition DFT's relaxation (12 atoms): 13 s on 4 vCPUs (AMD EPYC).", "VASP, BEEF-vdW relaxation (12 atoms, 20 k-points, 3 steps): 2.7 min on 16 vCPUs (AMD EPYC).", "VASP, BEEF-vdW single point with band energies (12 atoms, 24 k-points, bands at 53 k-points): 2.2 min on 16 vCPUs (AMD EPYC).", "Together these used 2.5 vCPU-hours."]}}